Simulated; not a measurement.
{"formula": "CsBr", "space_group": "Fm-3m", "property": "relaxed structure and formation energy", "method": {"name": "r²SCAN+rVV10", "program": "dft", "known_error": "On compounds with a large volume per atom in our tests, it missed measured formation enthalpies by 0.06 eV per atom and volumes by 1.7% on average. Its competing phases and elements may have used one too. Put on one zero, their energies agreed within 0.13 meV per atom in nine of ten, but about one magnetic run in fifty ended in another state."}, "notes": ["A learned potential took the relaxation's first steps, and DFT finished it. No distortion of lower symmetry was looked for, except any that an order of spins or orbitals brings, so the crystal may be unstable against one.", "The hull is built from a list of measured and predicted phases of these elements, in the same method. Most of those were relaxed by a learned potential and then loosely by DFT, which in a few left the potential's cell as it was.", "The formation energy is relative to bcc Cs and solid Br₂.", "The relaxed crystal is itself among the listed phases, one from the Materials Project.", "The gap of a halide in r²SCAN+rVV10 is typically 25 to 35% too narrow, by our tests."], "values": {"formation_energy_eV_per_atom": -2.018, "energy_above_hull_meV_per_atom": 42, "cohesive_energy_eV_per_atom": 3.15, "band_gap_eV": 4.87, "gap_is_direct": true, "least_direct_gap_eV": 4.87, "density_g_per_cm3": 3.75, "volume_Å3_per_atom": 47.1, "magnetic_order": "none", "dimensions_of_bonding": 3, "is_polar": false, "nearest_neighbours_Å": {"Cs–Br": 3.61}, "neighbours": {"Cs": "6 Br at 3.61 Å [CsBr₆ octahedron]", "Br": "6 Cs at 3.61 Å"}, "lowest_mixture_of_other_formulas": [{"formula": "Cs6Br5", "space_group": "C2/m", "share_of_atoms": 0.786, "formation_energy_eV_per_atom": -1.818, "structure_is_from": "Alexandria"}, {"formula": "CsBr2", "space_group": "C2/m", "share_of_atoms": 0.214, "formation_energy_eV_per_atom": -1.391, "structure_is_from": "Alexandria"}], "energy_above_that_mixture_meV_per_atom": -292}, "measured": ["Measured on CsBr (Pm-3m): band gap 7.3 eV.", "Measured on CsBr (CsCl type, Pm-3m): band gap 7.3 eV (mostly low-temperature values).", "Measured on CsBr (Pm-3m): cohesive energy 3.05 eV per atom (from formation heats).", "Measured on CsBr (Pm-3m): cohesive energy 591 kJ/mol (heats of formation).", "Measured on CsBr (CsCl structure, Pm-3m): density 4.45 g/cm³ (293 K, X-ray).", "Measured on CsBr (CsCl type, Pm-3m): density 4.438 g/cm³.", "Measured on CsBr (Pm-3m): density 4.44 g/cm³ (Tl-activated scintillator).", "Measured on CsBr (Pm-3m): formation enthalpy -2.045 eV/atom (298 K).", "Measured on CsBr (Pm-3m): formation enthalpy -395 kJ/mol (298 K).", "Measured on CsBr (CsCl type, Pm-3m): formation enthalpy -94.3 kcal/mol (298 K)."], "structure": {"cell": {"a": 7.223}, "sites": [["Cs", "4a", 0, 0, 0], ["Br", "4b", 0.5, 0.5, 0.5]], "relaxed_in": "r²SCAN+rVV10", "before_relaxation": {"source": "a calculated one from the Materials Project", "space_group": "Fm-3m", "cell": {"a": 7.322}, "sites": [["Cs", "4a", 0, 0, 0], ["Br", "4b", 0.5, 0.5, 0.5]]}}, "notes_on_the_results": {"notes": ["The crystal lies 42 meV per atom above another structure of this formula, a measured one (COD 9008788) in space group Pm-3m. That structure has a formation energy of −2.060 eV per atom and 38.6 Å³ per atom, and is listed with 2 atoms in its primitive cell. On its own mesh of k-points, that structure's gap is 5.3 eV in r²SCAN+rVV10.", "No moments survive from a start with parallel spins.", "The band gap is direct, at Γ."]}, "run_times": {"relaxation_and_ground_state": ["r²SCAN+rVV10 single point (2 atoms, 5×5×5 k-mesh, spin-polarised): 6 s on 4 vCPUs (AMD EPYC).", "r²SCAN+rVV10 relaxation, 2 runs (2 atoms): 5 s (432 k-points, 2 steps) and 7 s (5×5×5 k-mesh, 5 steps) on 4 vCPUs (AMD EPYC).", "r²SCAN+rVV10 single point with band energies, 2 runs (2 atoms, 5×5×5 k-mesh): 4 s (bands at 5 k-points) and 5 s (bands at 29 k-points) on 4 vCPUs (AMD EPYC).", "Together these used 1.8 vCPU-minutes."]}}